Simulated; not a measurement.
{"property": "XPS core-level shifts at a defect", "host": "α-Al₂O₃", "formula": "Al2O3", "space_group": "R-3c", "defect": "Ge on a site of Al next to Zr on a site of Al", "symbol": "Ge_Al–Zr_Al(-2)", "charge": -2, "series": ["Core-level shifts of Ge in α-Al₂O₃", "Core-level shifts of Zr in α-Al₂O₃", "Core-level shifts of the host's atoms around a guest on a site of Al next to Zr on a site of Al in α-Al₂O₃"], "method": "Every value is calculated by DFT, and not measured, in the plane-wave PAW program VASP 6.6.1. The cell has 190 sites, on a lattice from r²SCAN in our DFT code, with one mean-value k-point, a cutoff of 410 eV, a finer grid for the density than usual and the PAW files Al_GW, Ge_d_GW, O and Zr_sv. The start is the lowest state of this charge in an earlier search of many sites, shapes and spins, in r²SCAN and HSE06. Its relaxation is in the meta-GGA r²SCAN, as a closed shell. That state's bonds, charges and core levels are used to choose at most three atoms, within 5.5 Å of the defect. On that structure, r²SCAN, the screened hybrid HSE06 and the GGA PBEsol give each one's binding energy as the difference of two total energies (ΔSCF), without and with a whole core hole. Its electron leaves the cell, the valence electrons relax, and the atoms and the other core electrons are held. The hole has no spin, and there is no spin–orbit coupling. Such an energy holds a constant of the PAW file, so only its shift is given, from a reference in the same supercell. Our own code aligns each cell with the perfect one by its far atoms' core levels, and takes out the potential of a charged defect's images, as Kumagai and Oba's point charges (Phys. Rev. B 89, 195205) in the crystal's calculated static permittivity. Bader charges are from critic2, with the smooth valence density summed in the whole density's basins, so they can differ from all-electron ones. The warm-ups start from neutral atoms' density, which in a charged cell draws a harmless warning from VASP's mixer (BRMIX).", "definitions": "A positive shift is to a higher binding energy. It's that between two peaks of one sample, with one Fermi level, in the limit of few defects. A defect that moves the Fermi level also moves all the peaks together, which isn't counted. A charged defect's own potential is counted, with no screening by free carriers or by a nearby defect of the other sign. The initial-state part is from the Kohn–Sham core level in the ground state, and the screening part is the rest, which is negative where the electrons screen the hole better than at the reference. The final state is the one that an SCF with a closed shell reached, and there are no satellites, widths or intensities. Few atoms lie beside a dilute defect, so a shift doesn't show that its peak could be seen. A small v is a vacancy.", "lab_check": "This method missed its lab check, whose mark was a mean miss of 25%. On 36 shifts of a host's atom with one or two known bonds changed, r²SCAN's mean miss was 0.63 eV, or 56% of the measured shifts' mean size (59% in HSE06 and 52% in PBEsol). Of the 34 that were measured at 0.3 eV or more, it gave 33 the right sign and 1 almost no shift, but it gave the smaller shift of Si–H in silicon the wrong sign. All are lines of O, C, Si, Ge or As, so no metal's line was checked, and none was measured at a lone defect in a bulk crystal. They are of the same bond at a surface, at an interface or in a film, where its strain, screening and charge differ. Our shift was too large in 13 of the 14 where our defect was charged (mostly O–H), and too small in 15 of the 22 where it was neutral. On 6 shifts between two forms of a guest, mostly in heavily doped or implanted samples, r²SCAN's mean miss was 2.55 eV (89%), with every sign right. Most of that miss is from two shifts in SiO₂ between forms of opposite charge, which it made about 2.5 times too large.", "known_error": "In our tests in r²SCAN, a cell about twice as large moved 35 shifts at 16 charged defects by a mean 0.02 eV (1.5% of their mean size) and at most 0.08, and 12 shifts at 6 neutral ones by a mean 0.04 eV (6%) and at most 0.15, at a deep defect in silicon. A cutoff of 600 eV with harder PAW files for the light elements moved 20 shifts by a mean 0.01 eV (0.7%). Like atoms' core levels in the perfect cells differ by up to 0.04 eV, and mostly by under 0.01, so a shift of under 0.1 eV means little. Searching 61 defects again, with three times the random moves, found a lower state at 7 of their 183 stable charges (4%).", "notes": ["In our tests on a few gas molecules, the frozen core of this PAW file for Al put two Al 2p shifts a mean 0.15 eV (12%) off all-electron ΔSCF's in PySCF."], "lines": [{"line": "Ge 2p", "atom": "Ge1", "which": "the defect's own Ge", "neighbours_in_r²SCAN": "3 O at 2.03 to 2.04 Å and 1 Al at 2.48 Å", "Bader_charge_in_r²SCAN_e": 0.28, "against": "the line of Ge_Al(+1) in the same crystal", "shift_eV": {"r²SCAN": -5.04, "HSE06": -5.06, "PBEsol": -4.73}, "agreement_between_methods": "The three methods agree on the sign. They span 0.33 eV, or 7% of their mean size.", "parts_in_r²SCAN_eV": {"initial_state": -4.31, "screening": -0.73}, "alignment_and_images_included_in_r²SCAN_eV": -0.87, "reference_sites_in_r²SCAN": [{"neighbours": "6 O at 1.85 to 1.96 Å", "Bader_charge_e": 2.52}]}, {"line": "Zr 3d", "atom": "Zr2", "which": "the defect's own Zr", "neighbours_in_r²SCAN": "6 O at 2.00 to 2.24 Å", "Bader_charge_in_r²SCAN_e": 2.42, "against": "the line of Zr_Al(+1) in the same crystal", "note": "With the hole the far atoms feel only part of the charge that they do of a hole in the perfect crystal (60% in r²SCAN, 57% in HSE06 and 59% in PBEsol). So some charge may have fallen towards that hole, or another final state may lie close by, and this shift is less sure.", "shift_eV": {"r²SCAN": -3.24, "HSE06": -3.33, "PBEsol": -3.07}, "agreement_between_methods": "The three methods agree on the sign. They span 0.26 eV, or 8% of their mean size.", "parts_in_r²SCAN_eV": {"initial_state": -2.69, "screening": -0.55}, "alignment_and_images_included_in_r²SCAN_eV": -0.97, "reference_sites_in_r²SCAN": [{"neighbours": "6 O at 1.98 to 2.15 Å", "Bader_charge_e": 2.64}]}, {"line": "Al 2p", "atom": "Al12", "which": "the Al whose bonds the defect changes most, or one of several such, which is on or near a site of its own, 2.5 Å from the nearest part of the defect", "neighbours_in_r²SCAN": "3 O at 1.79 Å", "Bader_charge_in_r²SCAN_e": 2.43, "against": "the line of Al in the perfect crystal", "note": "With the hole the far atoms feel only part of the charge that they do of a hole in the perfect crystal (73% in PBEsol). So some charge may have fallen towards that hole, or another final state may lie close by, and this shift is less sure.", "shift_eV": {"r²SCAN": -1.26, "HSE06": -1.19, "PBEsol": -1.19}, "agreement_between_methods": "The three methods agree on the sign. They span 0.07 eV, or 6% of their mean size.", "parts_in_r²SCAN_eV": {"initial_state": -0.77, "screening": -0.49}, "alignment_and_images_included_in_r²SCAN_eV": -0.48, "reference_sites_in_r²SCAN": [{"neighbours": "6 O at 1.86 to 1.97 Å", "Bader_charge_e": 2.52}]}], "structure_in_r²SCAN": {"shape": "One Ge lies 0.64 Å from a 6-fold site of Al, with 3 O at 2.03 to 2.04 Å and 1 Al at 2.48 Å. One Zr lies 0.54 Å from a 6-fold site of Al, with 6 O at 2.00 to 2.24 Å. Those two atoms are 2.74 Å apart. Of the host's other atoms, these have drawn apart: Al–O from 1.97 to 2.57 Å, Al–O from 1.97 to 2.57 Å and Al–O from 1.97 to 2.57 Å.", "largest_force_eV_per_Å": 0.03, "triplet_above_the_closed_shell_at_this_structure_and_k_point_eV": 2.51, "nearest_and_most_shifted_atoms": {"columns": "atom, x, y and z (Å from the defect's middle), Bader charge (e), and initial-state shift (eV; Al 2p, Ge 2p, O 1s and Zr 3d) from its own site in the perfect crystal, or for one of the defect's own atoms from its reference", "rows": ["Ge1 0.000 0.000 1.371 +0.28 -4.31", "Zr2 0.000 0.000 -1.371 +2.42 -2.69", "O3 0.922 1.632 -0.684 -1.53 -1.36", "O4 0.953 -1.614 -0.683 -1.53 -1.36", "O5 -1.874 -0.018 -0.683 -1.53 -1.36", "O6 -0.900 1.814 1.572 -1.61 -1.05", "O7 2.021 -0.129 1.572 -1.61 -1.05", "O8 -1.121 -1.686 1.571 -1.61 -1.05", "O9 1.757 0.148 -2.745 -1.62 -0.98", "O10 -1.007 1.447 -2.745 -1.62 -0.98", "O11 -0.750 -1.597 -2.745 -1.62 -0.98", "Al12 0.000 0.000 3.856 +2.43 -0.77", "Al13 -2.499 1.442 -1.486 +2.52 -0.83", "Al14 2.499 1.442 -1.486 +2.52 -0.83", "Al15 0.000 -2.885 -1.486 +2.52 -0.83", "O16 0.978 1.494 3.749 -1.70 -0.33", "O17 -0.749 1.307 5.939 -1.67 -1.16", "O18 1.508 -0.005 5.940 -1.67 -1.17", "O19 -0.757 -1.304 5.940 -1.67 -1.17"]}, "references": {"Ge_Al(+1)": "One Ge lies on a 6-fold site of Al, with 6 O at 1.85 to 1.96 Å.", "Zr_Al(+1)": "One Zr lies on a 6-fold site of Al, with 6 O at 1.98 to 2.15 Å."}, "primitive_cell_Å": ["-4.7596 0.0000 0.0000", "2.3798 -4.1219 0.0000", "-2.3798 1.3740 4.3321"], "supercell_matrix": [[-2, -3, -1], [0, 2, -1], [3, 0, -1]], "nearest_image_Å": 12.7}, "run_times": ["r²SCAN relaxation in VASP, with core levels and a triplet's single point, 3 runs (190 atoms): 660 to 1,007 s each on 16 vCPUs (AMD EPYC, Intel Xeon).", "r²SCAN relaxation of the perfect cell in VASP, with core levels (190 atoms): 185 s on 16 vCPUs (Intel Xeon).", "r²SCAN single point in VASP, and its Bader charges in critic2, 4 runs (190 atoms): 283 to 443 s each on 16 vCPUs (AMD EPYC, Intel Xeon).", "r²SCAN single points without a core hole and with each, in VASP, from a semilocal warm-up, 5 runs (190 atoms): 386 to 862 s each on 16 vCPUs (AMD EPYC, Intel Xeon).", "HSE06 single point without a core hole, in VASP, from a semilocal warm-up, 4 runs (190 atoms): 898 to 1,211 s each on 16 vCPUs (AMD EPYC, Intel Xeon).", "HSE06 single point with a core hole, in VASP, from a semilocal warm-up, 7 runs (190 atoms): 964 to 1,473 s each on 16 vCPUs (AMD EPYC, Intel Xeon).", "PBEsol single points without a core hole and with each, in VASP, from a semilocal warm-up, 5 runs (190 atoms): 163 to 475 s each on 16 vCPUs (AMD EPYC, Intel Xeon).", "PBEsol single point without a core hole, in VASP, from a semilocal warm-up (190 atoms): 137 s on 16 vCPUs (AMD EPYC)."]}